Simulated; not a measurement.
{"fragment": "CHCHCHCHCHCCHCH", "formula": "C8H7", "face": "η₂-CuAl(001)", "about": "Part of a network of reactions for the thermal atomic layer deposition of CuAl on itself. The slab was cut from the crystal at rev-vdW-DF2's lattice (a = 12.064, b = 4.085, c = 6.914 Å), and is 11.3 Å thick, with its lowest 70% of atoms held and Al and Cu outermost. That cell is monoclinic, with β = 124.9°. In rev-vdW-DF2 it had the lowest surface energy of 43 endings of 6 low-index faces that aren't polar, each in its smallest cell, at chemical potentials midway between those of the film's equilibria with its two neighbouring solids. In rev-vdW-DF2's tests of this slab with Cl, CO and an adatom, a finer k-mesh than the energies' moved an energy of adsorption by up to 0.02 eV (1.6%), a wider cell (where the site was the same) by 0.01 eV (1.1%), and more held layers by 0.05 eV (3.6%), where the percentages are of those energies' mean size. The film is taken to be this form of the crystal, though it may grow in another, or be amorphous.", "method": "Plane-wave PAW DFT. rev-vdW-DF2 made the structures and vibrations, from starts that learned potentials proposed, and r²SCAN+rVV10, optB88-vdW and RPBE are single points on those structures. optB88-vdW is close kin to rev-vdW-DF2, so their agreement shows little, and RPBE has no dispersion, so it binds large fragments too weakly. A star marks what is adsorbed. Each fragment is alone in its cell on a clean face, where a film that grows is crowded and rough. Energies are electronic, with no zero-point energy unless they say so. The slab is Al60Cu55, with its lowest 80 atoms held, in a cell of 1.23 nm² by 27.5 Å, with a dipole correction. Its k-mesh is 2×2 shifted for structures and 3×3 shifted for energies, which are extrapolated from a Gaussian smearing of 0.2 eV. Each energy had a search for lower electronic states. rev-vdW-DF2's also tested for a magnet, and the other methods have spin only where it found one. Free molecules and solids were relaxed in rev-vdW-DF2 too, in cells and meshes of their own, and each method has one cutoff for them and the slab. Atoms count as bonded within 1.22 times the sum of their covalent radii plus 0.1 Å, and hollows of different stacking aren't told apart. Wavenumbers are with the slab held still, so by the reduced mass the stretch of a bond to one of its atoms is too low, by up to about half where that atom is much the lighter.", "search": "The learned potential PET-MAD relaxed 112 starts, which were made by docking it at random sites. It then tried 96 changes to the lowest. Another learned potential relaxed 144 more starts. DFT relaxed 5 of the proposed structures.", "known_errors": ["Against 9 binding energies of H, O and small molecules on Ru, Rh and Ir, derived from measurements, the mean absolute error was 0.33 eV (29% of the mean size) in rev-vdW-DF2, 0.49 (43%) in r²SCAN+rVV10, 0.33 (29%) in optB88-vdW and 0.29 (25%) in RPBE. In rev-vdW-DF2, all of them were too strong. RPBE's error is mostly that of NH₃ and two alkanes, which it binds too weakly or not at all. In rev-vdW-DF2, 7 differences between them of over 0.2 eV (0.61 on average) were 25% off, and 100% had the right sign. So rev-vdW-DF2 missed our pass mark (0.2 eV and 25%, with differences under 50% off and 85% right in sign). Trends between faces are barely tested. No measured case had a halogen, a precursor or a large ligand, or was on Mo or a compound.", "A random 75 early fragments were searched again, about three times as hard and from another seed. In rev-vdW-DF2 that found a state over 0.1 eV lower (3% of a mean formation energy) in 6 of them, by at most 0.8 eV. The larger ones among them had had about 50 to 65 starts on PET-MAD, where later ones have 112."], "first_starts_that_became_something_else_on_PET-MAD": {"cyclo[C(CHCH)CHCHCHCHCH]*": 4, "cyclo[CCHCH(CHCHCH)CHCH]*": 2, "cyclo[CH(CHCCHCH)CHCHCH]*": 1, "cyclo[C(CHCH)CH(CHCHCH)CH]*": 1, "others": 5}, "formation_energy_eV": {"reaction": "8 CH4(g) → CHCHCHCHCHCCHCH* + 12.5 H2(g)", "rev-vdW-DF2": 9.08, "r²SCAN+rVV10": 10.51, "optB88-vdW": 8.74, "RPBE": 11.42, "range": "2.68 eV, 27% of their mean size (1.77 eV without RPBE)", "signs": "agree"}, "in_rev-vdW-DF2": {"bonded": "C to 1 Al and 1 Cu; C to 2 Al; C to 1 Al (×2)", "bonds_to_the_slab_Å": {"C1–Al(s)": [2.03], "C1–Cu(s)": [2.06], "C5–Al(s)": [2.06, 2.28], "C10–Al(s)": [2.12], "C14–Al(s)": [1.99]}, "own_bonds_Å": {"C1–C3": 1.41, "C3–C5": 1.43, "C5–C6": 1.47, "C6–C8": 1.37, "C8–C10": 1.45, "C10–C12": 1.46, "C12–C14": 1.37}, "bader_charge_e": -3.09, "bader_charges_e": {"C1": -0.76, "C3": -0.04, "C5": -0.94, "C6": -0.07, "C8": -0.05, "C10": -0.49, "C12": -0.04, "C14": -0.74}, "work_function_eV": {"clean": 4.09, "with_it": 4.19}, "d_band_centre_of_the_bonded_atoms_when_clean_eV": -3.45, "largest_move_of_a_slab_atom_Å": 0.55, "poses_and_their_eV_above_it_on_the_structures_mesh": [["C to 2 Al (×2); C to 1 Al (×2)", -0.02], ["C to 1 Al and 1 Cu; C to 2 Al; C to 1 Al (×2)", 0.0], ["C to 1 Al and 1 Cu; C to 2 Al (×2); C to 1 Al", 0.01], ["C to 2 Al (×2); C to 1 Al (×2); C to 1 Al and 1 Cu", 0.29], ["C to 1 Al and 1 Cu (×2); C to 2 Al; C to 1 Al", 0.47]], "structure_Å": "C1 0.00 0.00 1.64; H2 0.82 0.12 2.37; C3 -1.18 -0.51 2.21; H4 -1.07 -0.96 3.22; C5 -2.51 -0.47 1.70; C6 -3.55 -1.05 2.57; H7 -3.23 -1.87 3.23; C8 -4.85 -0.64 2.70; H9 -5.48 -1.18 3.41; C10 -5.45 0.48 1.99; H11 -4.70 1.16 1.58; C12 -6.59 1.23 2.51; H13 -7.13 0.78 3.36; C14 -7.02 2.40 1.96; H15 -7.84 2.92 2.48; Al(s) 0.84 -0.91 0.04; Cu(s) -0.12 1.36 0.10; Al(s) -2.71 0.91 0.17; Al(s) -2.48 -2.20 0.21; Al(s) -6.00 -0.38 0.13; Al(s) -6.31 3.17 0.27"}, "run_times": ["a search for a fragment's poses with the learned potential PET-MAD (130 atoms): 1,328 s on 16 vCPUs (AMD EPYC).", "relaxations with a learned potential, and not DFT (130 atoms): 16 s on one shared H100.", "rev-vdW-DF2 relaxation of a slab, 6 runs (115 to 130 atoms): 102 to 394 s each on 16 vCPUs (AMD EPYC, Intel Xeon).", "rev-vdW-DF2 single point on a slab, with a search for lower electronic states, 4 runs (115 to 130 atoms): 61 to 1,037 s each on 16 vCPUs (Intel Xeon).", "r²SCAN+rVV10 single point on a slab, with a search for lower electronic states, 2 runs (115 to 130 atoms): 171 to 271 s each on 16 vCPUs (AMD EPYC, Intel Xeon).", "optB88-vdW single point on a slab, with a search for lower electronic states, 2 runs (115 to 130 atoms): 118 to 266 s each on 16 vCPUs (Intel Xeon).", "RPBE single point on a slab, with a search for lower electronic states, 2 runs (115 to 130 atoms): 43 to 56 s each on 16 vCPUs (AMD EPYC).", "rev-vdW-DF2 force constants of an adsorbate by finite differences in the DFT code, 3 runs (130 atoms): 771 to 921 s each on 16 vCPUs (AMD EPYC, Intel Xeon)."]}